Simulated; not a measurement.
{"formula": "Rb3ZrS3", "space_group": "C2/m", "property": "relaxed structure and formation energy", "method": {"name": "r²SCAN+rVV10", "program": "dft"}, "notes": ["The hull is built from a list of measured and predicted phases of these elements, in the same method. Most of those were relaxed by a learned potential and then loosely by DFT, which in a few left the potential's cell as it was.", "In our tests the cohesive energies of 22 transition metals missed by 0.4 eV per atom on average, and a compound carries its elements' errors in proportion.", "A label such as Rb1 counts that element's sites, in the structure's order.", "The formation energy is relative to bcc Rb, ω-Zr (lower in r²SCAN+rVV10 than its usual form) and orthorhombic S₈.", "Our list of phases has no other structure of this formula, so none was compared."], "caution": "Some of these results are doubtful; see the notes after them.", "values": {"formation_energy_eV_per_atom": -1.521, "energy_above_hull_meV_per_atom": 45, "cohesive_energy_eV_per_atom": 4.05, "band_gap_eV": 0.52, "gap_is_direct": false, "least_direct_gap_eV": 0.74, "density_g_per_cm3": 3.17, "volume_Å3_per_atom": 33.18, "magnetic_order": "none", "dimensions_of_bonding": 3, "is_polar": false, "nearest_neighbours_Å": {"Zr–S": 2.42, "Rb–S": 3.13}, "neighbours": {"Rb1": "6 S (2 at 3.31, 2 at 3.38 and 2 at 3.51 Å)", "Rb2": "6 S (2 at 3.35, 2 at 3.42 and 2 at 4.03 Å) and 2 Zr at 3.92 Å [2 more S at 4.74 Å]", "Rb3": "5 S (1 at 3.13, 2 at 3.42 and 2 at 3.50 Å) and 1 Rb at 3.41 Å", "Zr": "4 S (2 at 2.42, 1 at 2.48 and 1 at 2.52 Å) and 1 Zr at 3.29 Å [ZrS₄ tetrahedron, angles 98 to 116°]", "S1": "2 Zr at 2.48 and 2.52 Å (82° apart) and 5 Rb (1 at 3.13, 2 at 3.38 and 2 at 4.03 Å)", "S2": "1 Zr at 2.42 Å and 6 Rb at 3.31 to 3.51 Å"}, "lowest_mixture_of_other_formulas": [{"formula": "Rb4ZrS4", "space_group": "P-43n", "share_of_atoms": 0.643, "formation_energy_eV_per_atom": -1.603, "structure_is_by_analogy": true}, {"formula": "Rb2S", "space_group": "Fm-3m", "share_of_atoms": 0.214, "formation_energy_eV_per_atom": -1.227, "structure_is_from": "the Materials Project"}, {"formula": "ZrS", "space_group": "P-6m2", "share_of_atoms": 0.143, "formation_energy_eV_per_atom": -1.906, "structure_is_by_analogy": true}], "energy_above_that_mixture_meV_per_atom": 45}, "structure": {"cell": {"a": 8.938, "b": 13.39, "c": 7.955, "beta": 102.62}, "sites": [["Rb", "4g", 0, 0.1725, 0], ["Rb", "4h", 0, 0.266, 0.5], ["Rb", "4i", 0.3859, 0, 0.1462], ["Zr", "4i", 0.166, 0, 0.6386], ["S", "4i", 0.0997, 0, 0.314], ["S", "8j", 0.2056, 0.3522, 0.2249]], "relaxed_in": "r²SCAN+rVV10", "before_relaxation": {"source": "a calculated one from the Open Quantum Materials Database", "space_group": "C2/m", "cell": {"a": 9.051, "b": 13.78, "c": 7.948, "beta": 102.39}, "sites": [["Rb", "4g", 0, 0.1736, 0], ["Rb", "4h", 0, 0.2618, 0.5], ["Rb", "4i", 0.3867, 0, 0.1522], ["Zr", "4i", 0.1674, 0, 0.6372], ["S", "4i", 0.0955, 0, 0.311], ["S", "8j", 0.204, 0.3552, 0.2287]]}}, "notes_on_the_results": {"notes": ["DFT reaches this structure both by itself and after a learned potential has taken the relaxation's first steps. No distortion of lower symmetry was looked for, except any that an order of spins or orbitals brings, so the crystal may be unstable against one.", "With a gap as narrow as this crystal's, r²SCAN+rVV10 can put the wrong valley lowest, as it does in Ge.", "Through its 4 S, Zr shares an edge with 1 Zr. That count leaves out Rb.", "No moments survive from a start with parallel spins.", "The band gap is indirect, from the zone-boundary point k = (0.5, 0.5, 0) to Γ. The least direct gap lies at Γ. Here k is in the reciprocal axes of the conventional cell.", "At its size, the gap in r²SCAN+rVV10 is typically 20 to 40% too narrow, by our tests, and can be under half the real one."], "on_the_method": {"known_error": "On compounds with a large volume per atom in our tests, it missed measured formation enthalpies by 0.06 eV per atom and volumes by 1.7% on average. Its competing phases and elements may have used any of our builds. Put on one zero, their energies agreed within 0.13 meV per atom in nine of ten, but about one magnetic run in fifty ended in another state."}}, "run_times": {"relaxation_and_ground_state": ["The learned potential PET-MAD, first guess at the structure, which DFT may not use (14 atoms): 12 s on 4 vCPUs (Intel Xeon).", "r²SCAN+rVV10 single point, 5 runs (14 atoms): from 18 s to 32 s (both of those: 128 k-points) on 4 vCPUs, summing to 1.9 min.", "r²SCAN+rVV10 relaxation (14 atoms, 48 k-points, 7 steps): 4 s on one H100 GPU.", "r²SCAN+rVV10 relaxation (14 atoms, 3×3×3 k-mesh, 5 steps): 11 s on 4 vCPUs (AMD EPYC 9R45).", "r²SCAN+rVV10 single point with band energies (14 atoms, 60 k-points, bands at 98 k-points): 3 s on one H100 GPU.", "r²SCAN+rVV10 single point with band energies (14 atoms, 60 k-points, bands at 24 k-points): 28 s on 4 vCPUs (Intel Xeon 6975P-C).", "Together these used 11 vCPU-minutes and 7 s of an H100."]}}